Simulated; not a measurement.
{"formula": "Sc2AgIn", "space_group": "P4/mmm", "property": "plasma frequency and Fermi velocity", "method": {"name": "r²SCAN", "program": "The DFT code and BoltzTraP2 26.3.1", "known_error": "In our tests on 28 metals, its plasma frequencies missed the measured ones by 13% in the median and were mostly too high, most of all in the magnets Fe and FeSn, at 1.7 and 2.6 times the measured."}, "notes": ["BoltzTraP2 interpolated the bands from 550 irreducible k-points. The sums over the Fermi surface are at 300 K, without spin–orbit coupling. The plasma frequency is Drude's, unscreened. All electrons are taken to have one mean free path λ, which isn't calculated. Correlations that make electrons heavier are left out."], "caution": "The crystal's structure or ground state is in some doubt; see the notes after the results.", "values": {"plasma_frequency_eV": 3.77, "rms_fermi_velocity_1e5_m_per_s": 4.0, "resistivity_times_mean_free_path_1e-16_ohm_m2": 15.0, "lowest_plasma_frequency_eV": 3.56, "highest_plasma_frequency_eV": 3.88, "resistivity_times_mean_free_path_along_best_axis_1e-16_ohm_m2": 14.6, "resistivity_times_mean_free_path_along_worst_axis_1e-16_ohm_m2": 15.8}, "structure": {"cell": {"a": 3.435, "c": 7.187}, "sites": [["Sc", "2g", 0, 0, 0.234], ["Ag", "1c", 0.5, 0.5, 0], ["In", "1d", 0.5, 0.5, 0.5]], "relaxed_in": "r²SCAN", "starting_structure": "a calculated one from the Open Quantum Materials Database"}, "ground_state": {"method": "r²SCAN", "program": "dft", "energy_above_hull_meV_per_atom": 12, "magnetic_order": "none"}, "notes_on_the_results": {"notes": ["The plasma frequency is 3.88 eV in the ab plane and 3.56 along c, with a root mean square of 3.77. On their own k-mesh, these sums have 0.72 states per eV and atom at the Fermi level.", "The resistivity times λ is 14.6 × 10⁻¹⁶ Ω m² in the ab plane and 15.8 along c, with a harmonic mean of 15.0.", "The remaining notes are on the crystal's structure and ground state.", "Another structure of this formula, one from the Materials Project in space group Fm-3m, lies 11 meV per atom below the crystal."]}, "run_times": {"this_property": ["r²SCAN single point with band energies, 5 runs (4 atoms, 512 k-points): from 7 s (bands at 105 k-points) to 15 s (bands at 320 k-points) on 4 vCPUs, summing to 55 s.", "BoltzTraP2, band interpolation and Boltzmann transport, 3 runs (4 atoms, 4 bands): from 8 s (105 irreducible k-points) to 8 s (550 irreducible k-points) on 4 vCPUs (AMD EPYC), summing to 24 s.", "Together these used 5.3 vCPU-minutes."]}}